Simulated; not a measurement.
{"formula": "Sm2CoScO6", "space_group": "P2_1/c", "property": "point defect", "of": {"defect": "interstitial H"}, "method": {"name": "HSE06 supercell at one k-point, with the atoms held where r²SCAN left them after a search in PBEsol, and corrected for its size", "program": "VASP 6.6.1, with our DFT code for the band gap and the permittivities, and pydefect 0.10.1 for the correction"}, "notes": ["Charges from +1 to −1 were calculated, in a supercell of 80 atoms whose images lie 10.8 Å apart. There, at one mean-value k-point, away from Γ, VASP relaxed twelve defect structures with PBEsol, and then, with r²SCAN, the best at each charge that the defect held. A relaxation stops, often at its first step in the second functional, once it is predicted to gain under 4 meV more in the first or 8 meV in the second, and that gain is counted. One that runs out of steps may have up to 50 meV left. The size correction (after Kumagai and Oba) uses a static permittivity of 17.7 to 19.8 by axis.", "Only its likeliest places were calculated, so a lower one may have been missed. Only the nearest neighbours are listed, so longer bonds may be left out. The host's Co may turn high-spin beside a defect, which wasn't sought, so lower states may have been missed.", "HSE06 may make the gap of a non-magnetic compound of Co far too wide, as it does pyrite's by over 1 eV, so levels may lie nearer one edge or both than is given.", "The remaining notes are on the crystal's structure and ground state.", "Sm is calculated as trivalent, with its 4f electrons held in the core, so their moment and levels are left out. Its PAW file is pslibrary's, regenerated with an added f projector that was set by agreement with VASP.", "Sm's empty 4f level may really lie below the conduction band, and narrow the gap.", "The gap in r²SCAN is usually too narrow, unless a real 4f level lies inside it."], "values": {"host_band_gap_eV": 4.3, "stable_charges": [1, 0], "transition_levels": [{"charges": "+1/0", "above_valence_band_eV": 2.52, "below_conduction_band_eV": 1.78}]}, "structure": {"cell": {"a": 5.378, "b": 5.567, "c": 9.348, "beta": 124.58}, "sites": [["Sm", "4e", 0.2346, 0.0569, 0.7495], ["Co", "2a", 0, 0, 0], ["Sc", "2d", 0.5, 0, 0.5], ["O", "4e", 0.143, 0.2135, 0.4504], ["O", "4e", 0.2396, 0.6965, 0.4523], ["O", "4e", 0.3322, 0.0264, 0.2398]], "relaxed_in": "r²SCAN", "starting_structure": "a calculated one from the Alexandria database"}, "ground_state": {"method": "r²SCAN", "program": "our DFT code", "energy_above_hull_meV_per_atom": 9, "magnetic_order_without_4f_moments": "none"}, "notes_on_the_results": {"notes": ["VASP then ran HSE06 on three of the defect's structures and on the perfect cell, with the atoms held. Those are the states that were stable in r²SCAN or might become so, and the hybrid hasn't tested any other charge. The valence-band top is the perfect cell's highest level, moved by r²SCAN's step from its k-point to the true top, and the gap of 4.3 eV is HSE06's by our DFT code. The 4f electrons of Sm are held in the core, so any band edge, level or trapping that they would bring is left out.", "As the Fermi level rises through the gap, the defect's charge goes from +1 to 0. (+1/0) lies 2.52 eV above the valence-band top and 1.78 eV below the conduction-band bottom. No negative state was found to be stable in the gap.", "Counting from the valence-band top, the study from r²SCAN's energies, in the same gap, has (+1/0) at 3.01 eV.", "At a charge of +1, it has 1 O at 1.00 Å. At a charge of 0, with one unpaired electron and 88% of the atoms' spin on one Co, it has 1 O at 0.99 Å."], "on_the_method": {"known_error": "This sort of defect wasn't checked systematically, but donors' levels deeper than 0.1 eV were 0.3 eV from measured ones on average, and anion vacancies' 0.5 eV."}}, "run_times": {"this_property": ["Our DFT code, r²SCAN single point (20 atoms, 36 k-points): 12 s on 4 vCPUs (Intel Xeon).", "Our DFT code, HSE06 single point with band energies (20 atoms, 54 k-points, bands at 3 k-points): 1.9 min on 16 vCPUs (AMD EPYC).", "Our DFT code, r²SCAN single point with band energies (20 atoms, 90 k-points, bands at 4 k-points): 24 s on 4 vCPUs (Intel Xeon).", "Our DFT code, r²SCAN DFPT Γ-point phonons, permittivity and Born charges with their ground state (20 atoms, 72 k-points, 288-point k-mesh for the field's response in a reduced basis): 17 min on 16 vCPUs (Intel Xeon).", "pydefect, finite-size charge corrections, 14 runs: 2 to 3 s each on 4 vCPUs (AMD EPYC), summing to 36 s.", "Its runs, timed or not, include those on the perfect crystal, and the semilocal search for the defect's structures."]}}